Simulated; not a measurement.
{"formula": "Mo5Si3", "space_group": "I4/mcm", "property": "relaxed structure and ground state", "method": {"name": "r²SCAN", "program": "VASP 6.6.1", "in_general": "The crystal is relaxed with density functional theory in VASP, a plane-wave PAW code, using r²SCAN, a meta-GGA functional, with spin. DFT starts from a learned potential's guess (PET-MAD or PET-OMat) where that lies near the starting structure, and from the starting structure too where the guess goes far. A few collinear magnetic orders are tried wherever a moment survives, and the relaxation keeps the starting symmetry unless such an order lowers it. All this is at 0 K, for perfectly ordered crystals, without zero-point energy, spin–orbit coupling, a Hubbard U or long-range dispersion forces. VASP gives the energies, forces and stresses, and our own optimiser moves the atoms and the cell, with the stress corrected for the finite cutoff."}, "values": {"volume_Å3_per_atom": 14.22, "density_g_per_cm3": 8.23, "formation_energy_eV_per_atom": -0.399, "cohesive_energy_eV_per_atom": 5.66, "band_gap_eV": 0.0, "magnetic_order": "none"}, "structure": {"cell": {"a": 9.642, "c": 4.894}, "sites": [["Mo", "4b", 0, 0.5, 0.25], ["Mo", "16k", 0.0767, 0.224, 0], ["Si", "4a", 0, 0, 0.25], ["Si", "8h", 0.1672, 0.6672, 0]], "relaxed_in": "r²SCAN", "starting_structure": "a measured one from the Crystallography Open Database", "before_relaxation": {"space_group": "I4/mcm", "cell": {"a": 9.62, "c": 4.9}, "sites": [["Mo", "4b", 0, 0.5, 0.25], ["Mo", "16k", 0.074, 0.223, 0], ["Si", "4a", 0, 0, 0.25], ["Si", "8h", 0.17, 0.67, 0]]}}, "measured": ["Measured at an unlisted temperature: a = 9.620 Å and c = 4.900 Å (Acta Chemica Scandinavica 9, 1107, 1955; COD 1537674). The relaxed volume is 0.3% larger. In the measured cell, the relaxed fractional coordinates put every atom within 0.04 Å of its measured place."], "notes_on_the_results": {"notes": ["Relaxed Mo₅Si₃: space group I4/mcm, 16 atoms in the primitive cell, 14.22 Å³ per atom, 8.23 g/cm³", "Neighbours: Mo1 has 10 Mo (2 at 2.45 and 8 at 3.02 Å) and 4 Si at 2.59 Å. Mo2 has 6 Si at 2.53 to 2.80 Å and 9 Mo at 2.72 to 3.23 Å. Si1 has 2 Si at 2.45 Å and 8 Mo at 2.59 Å. Si2 has 10 Mo at 2.53 to 2.80 Å.", "Formation energy: −0.399 eV per atom, from bcc Mo (space group Im-3m) and Si (space group Fd-3m).", "Cohesive energy: 5.66 eV per atom, from free atoms. The elements' own are Mo 5.61, Si 4.67.", "Magnetism: no moments. No lower state came from starting with parallel spins.", "Band gap (r²SCAN): none, so it is a metal. The density of states at the Fermi level, averaged over about 0.1 eV, is 0.50 per eV per atom."]}, "run_times": {"this_calculation": ["The learned potential PET-MAD, first guess at the structure, which DFT may not use (16 atoms): 11 s on 4 vCPUs (AMD EPYC).", "VASP, r²SCAN single point, 4 runs (16 atoms): from 3.1 min (24 k-points, spin-polarised, light settings) to 10 min (192 k-points) on 4 vCPUs (AMD EPYC), summing to 29 min.", "The learned potential PET-OMat, finite-difference Hessian to precondition DFT's relaxation, 2 runs (16 atoms): 10 s each on 4 vCPUs (AMD EPYC).", "VASP, r²SCAN relaxation, 2 runs (16 atoms, 2 steps): 3.8 min (81 k-points) and 4.1 min (192 k-points) on 16 vCPUs (AMD EPYC).", "VASP, r²SCAN single point with band energies (16 atoms, 192 k-points, bands at 82 k-points): 5.6 min on 16 vCPUs (AMD EPYC).", "Together these used 5.6 vCPU-hours."]}}